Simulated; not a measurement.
{"formula": "SrCoNi", "space_group": "Imma", "property": "optical response and colour of a metal", "method": {"name": "r²SCAN", "program": "dft", "known_error": "In our tests on 21 metals, its reflectance near 633 nm missed the measured one by 4 percentage points in the median, but by 19 to 28 in copper, TiN and AuAl₂, and in an earlier test by 38 in VN."}, "notes": ["The spectrum is that of independent particles, without local fields or spin–orbit coupling. The free electrons' damping isn't calculated, but taken as 0.1 eV. The transitions between bands are smeared by 0.1 eV, and their lifetimes, which would smooth peaks and dips, are left out.", "A reflectance is a flat surface's at normal incidence, and the colour is that of its mirror reflection in daylight. They and ε are means over polarisations. The film is free-standing and has that mean ε, and the sunlight is AM1.5G. The sphere is far smaller than the wavelength, and a value for a range is a mean over photon energy.", "These are the figures of the magnetic order that is given, and can change much with that order. The plasma energy and colour can be far off if the moments are false.", "The lowest plasmon is taken as the first energy at which ε₁ rises through zero with an ε₂ under 2, or under 5 if that zero is sharp. The strongest peak of energy loss can lie far higher. Over 8 eV ε₁ often grazes zero, so the plasmon can be many eV wide, and another zero could have counted. Its energy hasn't been tested against measurement.", "The remaining notes are on the crystal's structure and ground state.", "r²SCAN puts the magnetic metals Cr, Fe and Co too low in energy beside many of their compounds, so one that has been made can seem unstable, most of all where that element is among its competing phases.", "r²SCAN can give a metal moments that are too large, or that the real one lacks, and can choose the wrong order."], "values": {"unscreened_plasma_energy_of_free_electrons_eV": 3.27, "least_unscreened_plasma_energy_over_polarisations_eV": 3.09, "polarisation_of_plasmon_and_onset": "along a", "lowest_plasmon_eV": 9.34, "interband_onset_eV": null, "reflectance_percent": {"450 nm": 50, "550 nm": 56, "633 nm": 59, "650 nm": 59}, "permittivity_at_633_nm": {"ε1": -4.3, "ε2": 20}, "interband_ε2": {"0.5 eV": 23, "0.75 eV": 35, "1 eV": 42, "1.25 eV": 32, "1.5 eV": 24, "2 eV": 19, "3 eV": 10, "5 eV": 5.7}, "plasmonic_quality_−ε1/ε2_at_633_nm": 0.21, "colour_CIELAB": {"L*": 79, "a*": 0, "b*": 6, "C*": 6}, "sunlight_absorbed_by_an_opaque_piece_percent": 43, "daylight_through_a_10_nm_film_percent": 27, "width_of_hyperbolic_range_eV": 0.0, "absorption_of_a_small_sphere_in_water_um2_per_um3": {"400 to 700 nm": 20, "700 to 1350 nm": 5.0}, "mean_interband_ε2_from_800_to_2500_nm": 33}, "structure": {"cell": {"a": 5.008, "b": 5.472, "c": 7.602}, "sites": [["Sr", "4e", 0, 0.25, 0.6218], ["Ni", "4a", 0, 0, 0], ["Co", "4c", 0.25, 0.25, 0.25]], "relaxed_in": "r²SCAN", "starting_structure": "a guess, made by putting other elements into a known structure and scaling its cell"}, "ground_state": {"method": "r²SCAN", "program": "dft", "energy_above_hull_meV_per_atom": 296, "magnetic_order": "ferromagnetic"}, "notes_on_the_results": {"notes": ["The free electrons' plasma energy is 3.27 eV (3.5 along a, 3.1 along b and 3.2 along c). The plasmon is given for light polarised along a, where the crystal conducts best. That polarisation's ε₁ first rises through zero at 0.62 eV, but with an ε₂ of 27 that is too damped to count as a plasmon. The lowest zero that is sharp, or has little loss, is the plasmon at 9.34 eV.", "Up to 8 eV, the mean ε₂ of the transitions between bands has a local peak of 42 at 1.0 eV. For light polarised along a, the ε₂ of the transitions between bands is already over 1 at 0.3 eV, the lowest energy that is looked at, so no onset is given. A clear window, in which it stays under 1 just above the plasmon, is looked for only where the plasmon lies under 5 eV.", "At 633 nm, depending on the polarisation, it reflects 55% along a, 58% along b and 62% along c, a contrast of 6 points by the unrounded values.", "The absorption of a small sphere of it in water has no strong, clear peak between 0.5 and 5 eV, but rises to 92 μm² per μm³ by 5 eV. The sphere's plasmon needs ε₁ near −3.5 and a small ε₂.", "From 1.03 eV to 1.93 eV, ε₁ is negative for one polarisation and positive for another, and that is the widest of several such stretches. But to count as hyperbolic it has to be larger in size than ε₂ in both, and no such range is 0.05 eV wide. Within that stretch it comes nearest at 1.11 eV, where ε is 6.5 + 32i along a, −9.2 + 44i along b and 4.4 + 40i along c."]}, "run_times": {"this_property": ["r²SCAN single point with independent-particle optics (6 atoms, 10×10×10 k-mesh, 110 bands, k·p interpolation between the k-points, spin-polarised): 72 s on 16 vCPUs (AMD EPYC)."]}}